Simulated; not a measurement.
{"molecule": "Ta(NtBu)Cl", "what": "How (tert-butylimido)chlorotantalum ionises, takes up an electron and breaks into ions, in the gas", "formula": "C4H9ClNTa", "ligands": {"NtBu": "tert-butylimido"}, "about": "Each species is calculated as one molecule in vacuum, in its lowest form found. Molecules are chosen to fill series, and some have never been made.", "series": ["The ions of M(NtBu)Cl, in the gas", "The ions of Ta(NtBu)X, in the gas", "The ions of Ta(NtBu)Clₙ, in the gas", "Ions by the loss of NtBu from M(NtBu)Cl, in the gas", "Ions by the loss of NtBu from Ta(NtBu)X, in the gas", "Ions by the loss of NtBu from Ta(NtBu)Clₙ, in the gas", "Ions by the loss of Cl from M(NtBu)Cl, in the gas", "Ions by the loss of X from Ta(NtBu)X, in the gas", "Ions by the loss of Cl from Ta(NtBu)Clₙ, in the gas"], "method": {"program": "PySCF 2.15.1, with density fitting. Our own code converges most of its orbitals, by direct minimisation, moves the atoms, and does some of its sums in a faster order.", "structures": "Relaxed in ωB97X-D3(BJ) and def2-TZVP (def2-SVP on C and H past 12 atoms), with core potentials beyond Kr, and with diffuse s and p functions for an anion. Differences of its forces gave the harmonic vibrations. Hirshfeld's charges and spins rest on spherical, spin-restricted Hartree–Fock atoms in their ground configurations, with fractional fillings.", "search": "A neutral's shapes, conformers and spins were searched with the learned potential OrbMol-v2, and then with DFT. Each ion was relaxed in its likely spins, first in def2-SVP, from the neutral's structure, from forms that the potential proposed and, with up to 8 atoms, from stretched and bent ones. It's the lowest form that any start reached, even if its bonds changed. Other isomers weren't searched for, and may lie lower.", "energies": "Differences of single points on those structures, with all electrons and scalar relativity (X2C), in x2c-TZVPPall with diffuse s, p and d functions (on H, x2c-TZVPall with a diffuse s). Each electronic state is the lowest found in ωB97X-D3(BJ), and the other methods start from it. Open shells are unrestricted, and so is a singlet where that was found to lower it. The main method is ωB97M-V, whose VV10 term is added after convergence, and B2GP-PLYP is a double hybrid. Each species has the spin that is lowest in ωB97M-V, unless all three other functionals put another lower. PBE0, and r²SCAN more so, tend to spread a hole or an extra electron too widely, which makes such ions too stable. An anion counts only if it holds its electron, in ωB97M-V and at its own structure, since the energy of one that doesn't depends on the basis.", "CCSD(T)": "On BHandHLYP's determinant of the same state, in x2c-QZVPPall with diffuse s to f functions (on H, x2c-TZVPPall with diffuse s and p). The empty orbitals are cut to the natural ones with fillings over about 10⁻⁴, and MP2 adds the rest. The valence is correlated, with the outer core of groups 1 to 12 and the filled d shell of groups 13 and 14. It isn't extrapolated to a complete basis.", "shared_terms": "Every method's value includes the same spin–orbit shift, from two-component X2C with Boettger's screening, in a split-valence basis, with 30% exact and 70% non-collinear Slater exchange, whose spin part is scaled where a transition metal's spin would otherwise change. In tests that scaling itself lowered a state by up to 0.14 eV (2% of an ionisation energy), and which states had it isn't recorded. The shift can also miss much of a degenerate level's lowering, which matters most in small radicals of heavy metals. Adiabatic values and thresholds are for 0 K, with the same unscaled zero-point energies. Vertical ones have none. An affinity is positive where the anion lies below the neutral.", "neutrals_whose_search_was_refined_in_PBE0-D3(BJ)_in_dft": ["TaCl"]}, "checks_against_measurements": ["On 24 measured vertical ionisation energies of transition metals' compounds (d⁰ and d¹⁰ halides and oxides, metallocenes and two carbonyls), ωB97M-V is off by a mean of 0.22 eV (2.3%), which passes the limit of 5% that was set beforehand, as do its trends. It had no case like this one, so this counts as unchecked.", "On 23 measured adiabatic ionisation energies of transition metals' compounds (small oxides, carbonyls, Cp compounds and three monofluorides), ωB97M-V is off by a mean of 0.22 eV (2.9%), which passes the limit of 5% that was set beforehand, as do its trends. It had no case like this one, so this counts as unchecked.", "On 36 measured adiabatic electron affinities of transition metals' compounds (mostly oxides and carbonyls, with only two halides), ωB97M-V is off by a mean of 0.20 eV (9.8%), which passes the limit of 12% that was set beforehand, as do its trends. It had no case like this one, so this counts as unchecked.", "On 14 measured vertical detachment energies (two thirds of them of metal halides' closed-shell anions), ωB97M-V is off by a mean of 0.13 eV (2.7%), but that is too few to judge. It gave no value for 1 more. Its mean signed error is -2.0%, and its largest is 0.22 eV. Its differences between related molecules are 17% off, and 5 of the 5 that are clearly not zero have the right sign. The other methods' mean errors are PBE0-D3(BJ) 11.1% on 14, r²SCAN-D4 15.0% on 14, B2GP-PLYP-D3(BJ) 5.4% on 14, CCSD(T) 1.2% on 14.", "On 16 measured thresholds of dissociative ionisation (of halomethanes, three hydrides and three carbonyls), ωB97M-V is off by a mean of 0.25 eV (2.1%), which passes the limit of 3% that was set beforehand, as do its trends. It had no case like this one, so this counts as unchecked.", "Vertical affinities and the other thresholds have no check of their own."], "check_of_the_search": "120 of these molecules, of up to 25 atoms, were drawn at random and calculated again from other starts, with twice the search. Of 63 main-group ones, 59 kept their ionisation energies and adiabatic affinity within 0.05 eV (about 0.5% of an ionisation energy), and in 1 a value changed by over 0.2 eV or only one search found the ion. Of 57 with a transition metal, 54 kept their ionisation energies and adiabatic affinity within 0.05 eV (about 0.5% of an ionisation energy), and in none a value changed by over 0.2 eV or only one search found the ion.", "check_in_a_second_code": "Psi4 1.11 repeated ωB97M-V's single points for 56 small molecules drawn at random, from its own first guess and with no search for the electronic state. Of 99 adiabatic ionisation energies and affinities, 88 agree within 0.02 eV (about 0.2% of an ionisation energy, or 1% of an affinity), and 9 differ by over 0.1 eV. In 8 of those Psi4's total energies are the higher, as they would be if it stopped in a higher state. The median difference is 0.3 meV. ", "doubts": ["Some of these results are doubtful; see the notes after them."], "ionisation": {"vertical_ionisation_energy": {"eV": {"ωB97M-V": 7.18, "PBE0-D3(BJ)": 7.02, "r²SCAN-D4": 7.0, "B2GP-PLYP-D3(BJ)": 6.97, "CCSD(T)": 7.1}, "agreement": "They agree on its sign, and span 0.21 eV (3% of ωB97M-V's).", "of_which_eV": {"spin–orbit": 0.0}}, "adiabatic_ionisation_energy": {"eV": {"ωB97M-V": 6.97, "PBE0-D3(BJ)": 6.79, "r²SCAN-D4": 6.77, "B2GP-PLYP-D3(BJ)": 6.74, "CCSD(T)": 6.91}, "agreement": "They agree on its sign, and span 0.23 eV (3% of ωB97M-V's).", "of_which_eV": {"zero-point": 0.02, "spin–orbit": 0.0}}, "the_ion's_relaxation_from_the_neutral's_structure_in_ωB97M-V_eV": -0.22, "the_orbital_that_is_emptied_in_ωB97M-V": {"percent_on": {"Ta 6s": 47, "Ta 5d": 43, "beyond the free atoms' filled and partly filled shells": 5}, "rms_radius_Å": 1.6, "note": "One of the two states is a broken-symmetry singlet, which can make this orbital too local.", "without_that_electron_it_is_a": "doublet"}}, "attachment": {"vertical_electron_affinity": {"eV": {"ωB97M-V": 1.36, "PBE0-D3(BJ)": 1.28, "r²SCAN-D4": 1.31, "B2GP-PLYP-D3(BJ)": 1.31, "CCSD(T)": 1.4}, "agreement": "They agree on its sign, and span 0.12 eV (9% of ωB97M-V's).", "of_which_eV": {"spin–orbit": 0.19}}, "adiabatic_electron_affinity": {"eV": {"ωB97M-V": 1.77, "PBE0-D3(BJ)": 1.57, "r²SCAN-D4": 1.46, "B2GP-PLYP-D3(BJ)": 1.7, "CCSD(T)": 1.78}, "agreement": "They agree on its sign, and span 0.32 eV (18% of ωB97M-V's).", "of_which_eV": {"zero-point": 0.03, "spin–orbit": 0.19}}, "anion's_vertical_detachment_energy": {"eV": {"ωB97M-V": 1.98, "PBE0-D3(BJ)": 1.84, "r²SCAN-D4": 1.74, "B2GP-PLYP-D3(BJ)": 1.93, "CCSD(T)": 2.02}, "agreement": "They agree on its sign, and span 0.28 eV (14% of ωB97M-V's).", "of_which_eV": {"spin–orbit": 0.13}}, "the_ion's_relaxation_from_the_neutral's_structure_in_ωB97M-V_eV": -0.38, "the_extra_electron's_orbital_in_the_relaxed_anion_in_ωB97M-V": {"percent_on": {"Ta 5d": 86, "Ta 6s": 13}, "rms_radius_Å": 1.5, "note": "One of the two states is a broken-symmetry singlet, which can make this orbital too local.", "without_that_electron_it_is_a": "singlet"}}, "breaking": {"a_threshold_is": "The least energy that an electron has to bring, for two parts at rest in their lowest forms. An ion can appear later than that, since no barrier or rate of breaking is calculated, and attachment happens only at the molecule's resonances, which aren't calculated either. A negative threshold means that the step gives out energy. To break a bond into neutrals or an ion pair, an electron usually has to excite the molecule first, which can take several eV more than the energy given. Only the breaks that are listed were calculated, and another, such as one within a ligand or the loss of H2 or HX, may need less.", "breaks": [{"parts": [{"species": "TaCl", "name": "tantalum monochloride", "spins": {"TaCl": "triplet", "TaCl⁺": "quartet", "TaCl⁻": "quartet"}, "in_ωB97M-V_eV": {"adiabatic ionisation energy": 7.61, "adiabatic electron affinity": 1.12}}, {"species": "NtBu", "name": "tert-butylnitrene", "spins": {"NtBu": "triplet", "NtBu⁺": "doublet", "NtBu⁻": "doublet"}, "in_ωB97M-V_eV": {"adiabatic ionisation energy, to NtBu⁺ (rearranged)": 6.0, "adiabatic electron affinity": 0.28}, "notes": ["NtBu⁺ has 1 stretched or broken C–C bond (2.60 Å) and 1 new C–N contact at a bonding distance (1.42 Å)."]}], "thresholds": [{"bond dissociation energy at 0 K": "Ta(NtBu)Cl → TaCl + NtBu", "eV": {"ωB97M-V": 5.75, "PBE0-D3(BJ)": 5.97, "r²SCAN-D4": 6.1, "B2GP-PLYP-D3(BJ)": 6.29, "CCSD(T)": 6.05}, "agreement": "They agree on its sign, and span 0.54 eV (9% of ωB97M-V's).", "of_which_eV": {"zero-point": -0.11, "spin–orbit": -0.36}}, {"dissociative ionisation": "e⁻ + Ta(NtBu)Cl → TaCl⁺ + NtBu + 2 e⁻", "eV": {"ωB97M-V": 13.37, "PBE0-D3(BJ)": 13.24, "r²SCAN-D4": 13.26, "B2GP-PLYP-D3(BJ)": 13.71, "CCSD(T)": 13.6}, "agreement": "They agree on its sign, and span 0.47 eV (4% of ωB97M-V's).", "of_which_eV": {"zero-point": -0.1, "spin–orbit": -0.01}, "dissociation_energy_of_Ta(NtBu)Cl⁺_into_these_in_ωB97M-V_eV": 6.4}, {"dissociative ionisation": "e⁻ + Ta(NtBu)Cl → TaCl + NtBu⁺ (rearranged) + 2 e⁻", "eV": {"ωB97M-V": 11.76, "PBE0-D3(BJ)": 11.89, "r²SCAN-D4": 12.0, "B2GP-PLYP-D3(BJ)": 12.3, "CCSD(T)": 12.2}, "agreement": "They agree on its sign, and span 0.54 eV (5% of ωB97M-V's).", "of_which_eV": {"zero-point": -0.11, "spin–orbit": -0.36}, "dissociation_energy_of_Ta(NtBu)Cl⁺_into_these_in_ωB97M-V_eV": 4.79}, {"dissociative attachment": "e⁻ + Ta(NtBu)Cl → TaCl⁻ + NtBu", "eV": {"ωB97M-V": 4.63, "PBE0-D3(BJ)": 4.74, "r²SCAN-D4": 4.84, "B2GP-PLYP-D3(BJ)": 5.14, "CCSD(T)": 4.9}, "agreement": "They agree on its sign, and span 0.51 eV (11% of ωB97M-V's).", "of_which_eV": {"zero-point": -0.11, "spin–orbit": -0.32}, "dissociation_energy_of_Ta(NtBu)Cl⁻_into_these_in_ωB97M-V_eV": 6.4}, {"dissociative attachment": "e⁻ + Ta(NtBu)Cl → TaCl + NtBu⁻", "eV": {"ωB97M-V": 5.48, "PBE0-D3(BJ)": 5.77, "r²SCAN-D4": 5.81, "B2GP-PLYP-D3(BJ)": 6.05, "CCSD(T)": 5.73}, "agreement": "They agree on its sign, and span 0.57 eV (10% of ωB97M-V's).", "of_which_eV": {"zero-point": -0.19, "spin–orbit": -0.36}, "dissociation_energy_of_Ta(NtBu)Cl⁻_into_these_in_ωB97M-V_eV": 7.25}, {"ion pair": "e⁻ + Ta(NtBu)Cl → TaCl⁻ + NtBu⁺ (rearranged) + e⁻", "eV": {"ωB97M-V": 10.63, "PBE0-D3(BJ)": 10.67, "r²SCAN-D4": 10.74, "B2GP-PLYP-D3(BJ)": 11.14, "CCSD(T)": 11.05}, "agreement": "They agree on its sign, and span 0.51 eV (5% of ωB97M-V's).", "of_which_eV": {"zero-point": -0.11, "spin–orbit": -0.32}}]}, {"parts": [{"species": "Ta(NtBu)", "name": "(tert-butylimido)tantalum", "spins": {"Ta(NtBu)": "doublet", "Ta(NtBu)⁺": "singlet", "Ta(NtBu)⁻": "triplet"}, "in_ωB97M-V_eV": {"adiabatic ionisation energy": 6.89, "adiabatic electron affinity": 0.41}}, {"species": "Cl", "name": "chlorine atom", "spins": {"Cl": "doublet", "Cl⁺": "triplet", "Cl⁻": "singlet"}, "in_ωB97M-V_eV": {"adiabatic ionisation energy": 12.99, "adiabatic electron affinity": 3.59}}], "thresholds": [{"bond dissociation energy at 0 K": "Ta(NtBu)Cl → Ta(NtBu) + Cl", "eV": {"ωB97M-V": 4.53, "PBE0-D3(BJ)": 4.61, "r²SCAN-D4": 4.82, "B2GP-PLYP-D3(BJ)": 4.51, "CCSD(T)": 4.42}, "agreement": "They agree on its sign, and span 0.40 eV (9% of ωB97M-V's).", "of_which_eV": {"zero-point": -0.03, "spin–orbit": -0.23}}, {"dissociative ionisation": "e⁻ + Ta(NtBu)Cl → Ta(NtBu)⁺ + Cl + 2 e⁻", "eV": {"ωB97M-V": 11.41, "PBE0-D3(BJ)": 11.36, "r²SCAN-D4": 11.46, "B2GP-PLYP-D3(BJ)": 11.29, "CCSD(T)": 11.39}, "agreement": "They agree on its sign, and span 0.17 eV (1% of ωB97M-V's).", "of_which_eV": {"zero-point": -0.02, "spin–orbit": -0.1}, "dissociation_energy_of_Ta(NtBu)Cl⁺_into_these_in_ωB97M-V_eV": 4.44}, {"dissociative ionisation": "e⁻ + Ta(NtBu)Cl → Ta(NtBu) + Cl⁺ + 2 e⁻", "eV": {"ωB97M-V": 17.51, "PBE0-D3(BJ)": 17.59, "r²SCAN-D4": 17.85, "B2GP-PLYP-D3(BJ)": 17.4, "CCSD(T)": 17.32}, "agreement": "They agree on its sign, and span 0.53 eV (3% of ωB97M-V's).", "of_which_eV": {"zero-point": -0.03, "spin–orbit": -0.21}, "dissociation_energy_of_Ta(NtBu)Cl⁺_into_these_in_ωB97M-V_eV": 10.54}, {"dissociative attachment": "e⁻ + Ta(NtBu)Cl → Ta(NtBu)⁻ + Cl", "eV": {"ωB97M-V": 4.12, "PBE0-D3(BJ)": 4.07, "r²SCAN-D4": 4.2, "B2GP-PLYP-D3(BJ)": 4.29, "CCSD(T)": 3.93}, "agreement": "They agree on its sign, and span 0.36 eV (9% of ωB97M-V's).", "of_which_eV": {"zero-point": -0.07, "spin–orbit": -0.08}, "dissociation_energy_of_Ta(NtBu)Cl⁻_into_these_in_ωB97M-V_eV": 5.89}, {"dissociative attachment": "e⁻ + Ta(NtBu)Cl → Ta(NtBu) + Cl⁻", "eV": {"ωB97M-V": 0.94, "PBE0-D3(BJ)": 1.09, "r²SCAN-D4": 1.25, "B2GP-PLYP-D3(BJ)": 1.0, "CCSD(T)": 0.9}, "agreement": "They agree on its sign, and span 0.35 eV (37% of ωB97M-V's).", "of_which_eV": {"zero-point": -0.03, "spin–orbit": -0.19}, "dissociation_energy_of_Ta(NtBu)Cl⁻_into_these_in_ωB97M-V_eV": 2.71}, {"ion pair": "e⁻ + Ta(NtBu)Cl → Ta(NtBu)⁺ + Cl⁻ + e⁻", "eV": {"ωB97M-V": 7.83, "PBE0-D3(BJ)": 7.84, "r²SCAN-D4": 7.89, "B2GP-PLYP-D3(BJ)": 7.78, "CCSD(T)": 7.86}, "agreement": "They agree on its sign, and span 0.11 eV (1% of ωB97M-V's).", "of_which_eV": {"zero-point": -0.02, "spin–orbit": -0.06}}]}], "notes": ["In ωB97M-V the lowest dissociative ionisation here is e⁻ + Ta(NtBu)Cl → Ta(NtBu)⁺ + Cl + 2 e⁻, at 11.41 eV. It's the lowest in the other methods too.", "In ωB97M-V the lowest dissociative attachment here is e⁻ + Ta(NtBu)Cl → Ta(NtBu) + Cl⁻, at 0.94 eV. It's the lowest in the other methods too."]}, "structures": [{"species": "Ta(NtBu)Cl", "spin": "singlet", "⟨S²⟩_in_ωB97M-V": 0.54, "spins_relaxed": ["singlet", "triplet"], "electronic_energies_of_other_low_spins_over_this_one_eV": {"triplet": {"ωB97M-V": 0.18, "PBE0-D3(BJ)": 0.05, "r²SCAN-D4": 0.04, "B2GP-PLYP-D3(BJ)": 0.12}}, "starts_relaxed": {"by the learned potential": 66, "by DFT": 4}, "in_ωB97X-D3(BJ)": {"parts": [{"part": "Ta", "count": 1, "Hirshfeld_charge_e": 0.4, "Hirshfeld_spin": 0.0}, {"part": "NtBu", "count": 1, "distances_Å": {"Ta–N": 1.739}, "Hirshfeld_charge_e": -0.21, "Hirshfeld_spin": 0.0}, {"part": "Cl", "count": 1, "distances_Å": {"Ta–Cl": 2.3}, "Hirshfeld_charge_e": -0.19, "Hirshfeld_spin": 0.0}], "angles_degrees": {"Cl–Ta–N": [119]}, "zero_point_energy_eV": 3.488, "atoms_Å": "Ta 0.000 0.000 0.000; C 1.686 -2.883 -1.887; C 1.197 -2.894 -0.433; C 0.237 -4.068 -0.197; C 2.386 -2.969 0.534; N 0.480 -1.661 -0.182; H 0.834 -2.796 -2.578; H 2.360 -2.030 -2.059; H 2.232 -3.812 -2.120; H -0.628 -3.998 -0.874; H -0.133 -4.058 0.840; H 0.748 -5.027 -0.378; H 3.063 -2.115 0.375; H 2.954 -3.900 0.379; H 2.035 -2.941 1.577; Cl 1.525 1.657 -0.467"}}, {"species": "Ta(NtBu)Cl⁺", "spin": "doublet", "⟨S²⟩_in_ωB97M-V": 0.76, "starts_relaxed": {"by the learned potential": 24, "by DFT": 3}, "in_ωB97X-D3(BJ)": {"parts": [{"part": "Ta", "count": 1, "Hirshfeld_charge_e": 0.97, "Hirshfeld_spin": 1.02}, {"part": "NtBu", "count": 1, "distances_Å": {"Ta–N": 1.711}, "Hirshfeld_charge_e": 0.04, "Hirshfeld_spin": -0.03}, {"part": "Cl", "count": 1, "distances_Å": {"Ta–Cl": 2.222}, "Hirshfeld_charge_e": -0.01, "Hirshfeld_spin": 0.01}], "angles_degrees": {"Cl–Ta–N": [105]}, "zero_point_energy_eV": 3.504, "atoms_Å": "Ta 0.000 0.000 0.000; C 2.560 2.936 0.798; C 1.427 2.808 -0.225; C 1.935 3.016 -1.657; C 0.264 3.752 0.101; N 0.915 1.439 -0.140; H 3.374 2.229 0.578; H 2.973 3.955 0.760; H 2.192 2.753 1.819; H 1.120 2.892 -2.386; H 2.333 4.037 -1.757; H 2.742 2.308 -1.896; H 0.612 4.794 0.044; H -0.117 3.572 1.117; H -0.560 3.626 -0.617; Cl -2.097 0.680 0.274"}}, {"species": "Ta(NtBu)Cl⁻", "spin": "doublet", "⟨S²⟩_in_ωB97M-V": 0.76, "spins_relaxed": ["doublet", "quartet"], "starts_relaxed": {"by the learned potential": 48, "by DFT": 6}, "in_ωB97X-D3(BJ)": {"parts": [{"part": "Ta", "count": 1, "Hirshfeld_charge_e": -0.05, "Hirshfeld_spin": 1.02}, {"part": "NtBu", "count": 1, "distances_Å": {"Ta–N": 1.793}, "Hirshfeld_charge_e": -0.55, "Hirshfeld_spin": -0.03}, {"part": "Cl", "count": 1, "distances_Å": {"Ta–Cl": 2.44}, "Hirshfeld_charge_e": -0.4, "Hirshfeld_spin": 0.01}], "angles_degrees": {"Cl–Ta–N": [176]}, "zero_point_energy_eV": 3.455, "atoms_Å": "Ta 0.000 0.000 0.000; C -0.433 3.090 -2.488; C -1.381 1.914 -2.196; C -2.713 2.454 -1.644; C -1.644 1.132 -3.495; N -0.781 1.045 -1.229; H -0.859 3.787 -3.233; H 0.528 2.707 -2.866; H -0.229 3.643 -1.557; H -2.532 3.000 -0.705; H -3.389 1.614 -1.418; H -3.211 3.130 -2.363; H -2.310 0.279 -3.287; H -2.108 1.769 -4.271; H -0.695 0.729 -3.885; Cl 1.135 -1.299 1.726"}}], "notes_on_the_results": {"doubts": ["ωB97M-V is 0.44 eV from CCSD(T) for e⁻ + Ta(NtBu)Cl → TaCl + NtBu⁺ (rearranged) + 2 e⁻ (and over 0.35 eV for 1 more threshold), so the main value is unsure.", "The spin–orbit shift, which is only rough for a transition metal's ions, is 0.36 eV for e⁻ + Ta(NtBu)Cl → TaCl + NtBu⁻ (and over 0.3 eV for 4 more thresholds).", "In ωB97M-V, Ta(NtBu)Cl is a mixture of spins (⟨S²⟩ is 0.54, against 0.00 for a pure singlet), and no energy is corrected for that.", "The methods disagree on the spin of TaCl: the quintet is lower in PBE0-D3(BJ) and r²SCAN-D4, by up to 0.22 eV. The relaxed TaCl is taken as the triplet in every method.", "In the reference determinant of B2GP-PLYP-D3(BJ), TaCl is a mixture of spins (⟨S²⟩ is 2.36, against 2.00 for a pure triplet), which makes B2GP-PLYP-D3(BJ) less sure.", "The methods disagree on the spin of Ta(NtBu)⁺: the triplet is lower in PBE0-D3(BJ) and r²SCAN-D4, by up to 0.06 eV. The relaxed Ta(NtBu)⁺ is taken as the singlet in every method.", "In ωB97M-V, Ta(NtBu)⁺ is a mixture of spins (⟨S²⟩ is 0.63, against 0.00 for a pure singlet), and no energy is corrected for that.", "In the reference determinant of CCSD(T), Ta(NtBu)⁻ is a mixture of spins (⟨S²⟩ is 2.20, against 2.00 for a pure triplet), which makes CCSD(T) and B2GP-PLYP-D3(BJ) less sure.", "In ωB97M-V, Ta(NtBu)Cl at the anion's structure is a mixture of spins (⟨S²⟩ is 0.65, against 0.00 for a pure singlet), and no energy is corrected for that."]}, "run_times": ["search over shapes, conformers and spins, with the learned potential OrbMol-v2, 3 runs (14 to 16 atoms): 24 to 48 s each on 4 vCPUs (AMD EPYC, Intel Xeon).", "ωB97X-D3(BJ) relaxations of a neutral species, with its vibrations, and its single points in four functionals and with spin–orbit coupling, and its ions at that structure, its Hartree–Fock orbitals and its dipole in small fields, in PySCF, 2 runs (15 to 16 atoms): 1,740 to 2,876 s each on 8 vCPUs (AMD EPYC).", "CCSD(T) in a quadruple-zeta basis, in PySCF, 6 runs (16 atoms): 4,271 to 11,611 s each on 32 vCPUs (AMD EPYC, Intel Xeon).", "search over the ions' shapes, conformers and spins, with the learned potential OrbMol-v2, 3 runs (14 to 16 atoms): 40 to 147 s each on 4 vCPUs (AMD EPYC).", "ωB97X-D3(BJ) relaxations of a cation, with its vibrations, and its single points in four functionals and with spin–orbit coupling, in PySCF, 2 runs (15 to 16 atoms): 1,003 to 1,589 s each on 8 vCPUs (AMD EPYC).", "ωB97X-D3(BJ) relaxations of an anion, with its vibrations, and its single points in four functionals and with spin–orbit coupling, in PySCF, 2 runs (15 to 16 atoms): 1,563 to 2,113 s each on 8 vCPUs (AMD EPYC).", "ωB97X-D3(BJ) relaxations of a neutral species, with its vibrations, and its single points in four functionals and with spin–orbit coupling, and its ions at that structure, its Hartree–Fock orbitals and its dipole in small fields, in PySCF, 3 runs (1 to 14 atoms): 20 to 732 s each on 4 vCPUs (AMD EPYC).", "CCSD(T) in a quadruple-zeta basis, in PySCF, 6 runs (1 to 2 atoms): 6 to 327 s each on 4 vCPUs (AMD EPYC).", "ωB97X-D3(BJ) relaxations of a cation, with its vibrations, and its single points in four functionals and with spin–orbit coupling, in PySCF, 3 runs (1 to 14 atoms): 14 to 588 s each on 4 vCPUs (AMD EPYC).", "ωB97X-D3(BJ) relaxations of an anion, with its vibrations, and its single points in four functionals and with spin–orbit coupling, in PySCF, 3 runs (1 to 14 atoms): 13 to 656 s each on 4 vCPUs (AMD EPYC).", "CCSD(T) in a quadruple-zeta basis, in PySCF, 6 runs (14 atoms): 559 to 909 s each on 8 vCPUs (AMD EPYC, Intel Xeon).", "CCSD(T) in a quadruple-zeta basis, in PySCF, 6 runs (15 atoms): 2,338 to 6,624 s each on 16 vCPUs (AMD EPYC).", "a repeat of two charges' ωB97M-V single points, for the orbital between them, in PySCF, 3 runs (16 atoms): 231 to 269 s each on 8 vCPUs (Intel Xeon)."]}